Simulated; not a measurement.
{"formula": "Sr2Ir4AlSi3", "space_group": "P-4m2", "property": "surface energy and work function", "of": {"face": "(1 0 1)", "terminations": ["half a plane of Sr, with IrSi at 0.96 Å beneath it as cut", "half a plane of Sr, with IrAl at 0.96 Å beneath it as cut"]}, "method": {"name": "r²SCAN on a slab", "program": "dft", "known_error": "In our r²SCAN tests, work functions were 0.2 eV too low on average and up to 0.7 (37 faces of 16 crystals), and five elements' mean surface energies within 21% of measurement; compounds' are untested."}, "notes": ["The surface stress is rough: in our test on one face of a metal, it went from 0.8 to 1.9 N/m with the mesh and the thickness.", "The cut leaves half of one plane on each side, and a face that ends in a whole plane can have very different values.", "The cut breaks 15.2 Sr–Si (3.22 to 3.31 Å), 13.0 Sr–Ir (3.19 to 3.29 Å), 6.5 Ir–Si (2.42 to 2.48 Å), 6.5 Sr–Al (3.31 Å), 4.3 Ir–Ir (2.95 Å) and 2.2 Ir–Al (2.48 Å) bonds per nm², besides 4.3 Al–Si (2.95 Å) contacts, for the two new faces together.", "The slab's two sides differ, so its energy and stress are their means, and any pair of numbers is in the order of the terminations.", "The slab is bare and stoichiometric. A learned potential (PET-OMat) chose its cut and starting positions, from which r²SCAN relaxed it, with its middle held. A reconstruction may have been missed, and no other thickness was tried.", "The values leave out spin–orbit coupling."], "values": {"mean_surface_energy_J_per_m2": 1.49, "work_function_eV": [2.99, 2.91], "mean_tensile_surface_stress_averaged_over_directions_N_per_m": 2.1, "outer_atoms_move_out_from_slab_middle_A": [{"Sr": 0.01}, {"Sr": -0.01}]}, "structure": {"cell": {"a": 4.166, "c": 10.254}, "sites": [["Sr", "2g", 0, 0.5, 0.2486], ["Ir", "1a", 0, 0, 0], ["Ir", "1b", 0.5, 0.5, 0], ["Ir", "2g", 0, 0.5, 0.6318], ["Al", "1c", 0.5, 0.5, 0.5], ["Si", "1d", 0, 0, 0.5], ["Si", "2g", 0, 0.5, 0.8791]], "relaxed_in": "r²SCAN", "starting_structure": "a calculated one from the Alexandria database", "slab": {"atoms": 30, "thickness_A": 11.6, "surface_cell": {"a": 4.17, "b": 11.07, "gamma": 90.0}}}, "ground_state": {"method": "r²SCAN", "program": "dft", "energy_above_hull_meV_per_atom": 41, "magnetic_order": "none"}, "notes_on_the_results": {"notes": ["Another cut of this face gives 1.53 J/m², as the mean of its two sides."]}, "run_times": {"this_property": ["The learned potential PET-OMat, first guess at the structure, which DFT may not use (10 atoms): 10 s on 4 vCPUs (AMD EPYC).", "The learned potential PET-OMat, screening and relaxations of candidate slabs, 3 runs (at most 112 atoms): from 39 s (1 face) to 4.4 min (13 faces) on 16 vCPUs (AMD EPYC), summing to 6.6 min.", "r²SCAN relaxation in a fixed cell, 5 runs (cell with vacuum, 5 steps): from 23 s (20 atoms, 81 k-points) to 1.9 min (30 atoms, 36 k-points) on 16 vCPUs, summing to 5.6 min.", "r²SCAN single point, 9 runs: from 13 s (10 atoms, 1,183 k-points) to 2.1 min (40 atoms, 100 k-points, cell with vacuum) on 16 vCPUs, summing to 8.4 min.", "Together these used 5.5 vCPU-hours.", "These runs were for 5 cuts of its faces together."]}}